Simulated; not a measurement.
{"formula": "Sn4As3", "space_group": "R-3m", "property": "the optical frequencies, with the atoms that move in each", "method": {"name": "lattice dynamics at Γ, starting from the crystal as relaxed in vdW-DF2", "program": "VASP 6.6.1", "run_in": "vdW-DF2", "as_run": ["VASP calculated the vibrations at Γ from displacements in vdW-DF2, for the relaxed crystal."], "in_general": "The harmonic frequencies at the zone centre of the primitive cell are calculated in the ground state's own method and magnetic order, for a metal or an insulator. They leave out the longitudinal shift, anharmonicity and the rest of the zone, so they can't show that a crystal is stable. Against 15 or more crystals' measurements, r²SCAN's and HSE06's highest frequency was typically 2 or 3% off, more if soft. Our DFT code gives the force constants, or VASP the forces on displaced atoms, from which our own scripts take them. The scripts impose the crystal's symmetry and the acoustic sum rule, and find the modes.", "caveats": ["An imaginary frequency means that in vdW-DF2 the crystal would distort along that vibration."]}, "notes": ["VASP calculated the vibrations at Γ from displacements in vdW-DF2, for the relaxed crystal."], "caution": "Some of these results are doubtful; see the notes after them.", "structure": {"cell": {"a": 4.32, "c": 39.584}, "sites": [["Sn", "6c", 0, 0, 0.1323], ["Sn", "6c", 0, 0, 0.2912], ["As", "3a", 0, 0, 0], ["As", "6c", 0, 0, 0.4303]], "relaxed_in": "vdW-DF2", "starting_structure": "a calculated one from the Materials Project"}, "values": {"lowest_optical_vibration_at_Γ_in_cm⁻¹": -21, "highest_vibration_at_Γ_without_the_longitudinal_shift_in_cm⁻¹": 154}, "notes_on_the_results": {"notes": ["Optical vibrations at Γ in cm⁻¹, each with the element that has the largest share of its kinetic energy: 21i (×2, 78% Sn), 32 (×2, 63% Sn), 37 (69% Sn), 57 (×2, 99% Sn), 59 (60% Sn), 86 (×2, 83% As), 104 (74% As), 107 (94% Sn), 131 (×2, 62% As), 136 (×2, 63% As), 150 (54% As), 154 (63% As).", "An imaginary frequency means that in vdW-DF2 the crystal would distort along that vibration. Moving the atoms along the vibration at 21i cm⁻¹ would lower the space group to Cm or C2, or further, depending on how its components are combined.", "By site, the lowest vibration's kinetic energy is 61% Sn2, 22% As2 and 17% Sn1.", "With an imaginary vibration, no element's frequency in step with its copies is given, nor the root mean square of all."]}, "run_times": {"this_calculation": ["VASP, vdW-DF2 forces in one displaced cell for Γ phonons, 7 runs (7 atoms, 432 k-points): 4.4 to 6.1 min each on 16 vCPUs, summing to 36 min."]}}